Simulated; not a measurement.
{"case": "B in place of Al or Ga at the interface of AlAs on GaAs(001)", "method": "The results below are calculated by density functional theory, and not measured. Each follows the name of its functional. The learned potential PET-MAD relaxed 72 starting structures. From its lowest, r²SCAN in our DFT code (PAW, 500 eV, Gaussian smearing of 0.1 eV) relaxed 6 to 0.02 eV/Å on a shifted 3×3 k-mesh, and gave the listed sites' values on 5×5. The cell keeps the clean superlattice's size. HSE06, also in our DFT code, ran on the whole cell at r²SCAN's structures. Its value is its difference from r²SCAN on 2×2, added to r²SCAN's. Taking that on 2×2 with another shift instead moves the energies and shifts that are given by up to 0.01 eV. Band edges are the bulk crystal's in the same functional, placed in the cell by the potential at its atoms. For the lower density, only each region's lowest site, and any undistorted rival of a distorted one, were relaxed again by r²SCAN in a wider cell, with spin where they had it and values on 3×3. The meshes leave a change of under about 0.03 eV between the densities unresolved. A site has spin only where a moment is given. Nothing has spin–orbit coupling.", "check_against_measurements": "Eight partition energies, of B, P and As between Si or Ge and SiGe and of Be and Zn at junctions on GaAs and InP, were compared with values worked out from measured concentrations, after scaling to the measured alloy where that differed. r²SCAN had the preferred side right in all eight and missed them by 0.05 eV (root mean square), and HSE06 by 0.07 eV, against 0.12 eV for guessing no preference. Arsenic was tested only against Ge, and the values on Si are means over two ordered alloys, of which that with 25% Ge gave P no preference. No measurement tested the segregation energies to the interface itself, the shifts, the offsets, any interstitial, any other dopant or host, or any other sort of junction.", "numerical_checks": "In 13 cases at such junctions, r²SCAN single points in VASP came within 0.02 eV of our DFT code's for one segregation energy each and any shift, and a finer k-mesh moved those by up to 0.02 eV. A longer search found no lower site for that energy. In eight more, with Li, Na, Cu, Br, Tl, Pb, Sc and Cd, r²SCAN in VASP came within 0.03 eV.", "limits": "This is one ordered interface at 0 K, with one dopant atom in each cell. It has no steps, dislocations, vacancies, clusters or second phases, which can dominate a real sample, and nothing tests whether so much of the dopant would dissolve.", "interface": "Calculated figures here are r²SCAN's, unless another method is named. The cell is a coherent (001) superlattice of 28 Å of GaAs and 28 Å of AlAs, in the zinc-blende structure, at r²SCAN's lattice constant of GaAs (a = 5.667 Å). The AlAs is compressed by 0.2% in the plane. The two crystals share a plane of As at each interface, which is counted with the crystal below it. The atoms and the period were relaxed in r²SCAN from the ideal lattice's sites. No intermixed or stepped interface was tried, and there are no dislocations.", "definitions": "The segregation energy is that of the cell with B on the lowest site found at the interface, less that with it on the lowest found in one side's interior, both in place of Al or Ga. It is negative where the dopant prefers the interface, which reaches from about 4.5 Å under the boundary to 3.6 Å over it. The boundary is the height at which GaAs, below, meets AlAs. The energies in sites count from that lowest site at the interface. Every cell is neutral and has one dopant, so in an interior too the dopants form a sheet. Its carriers can pass to the other side, 1 to 2 nm away, so that reference isn't a bulk crystal's at a set Fermi level. The shift is the rise that the dopant gives to the bands of AlAs against those of GaAs, from the electrostatic potential at each side's deep atoms, followed along its slope to the boundary. Only one of the cell's two interfaces is doped. An offset is the edge of AlAs less that of GaAs. Sites that replace different atoms are compared at the chemical potentials that the crystals GaAs and AlAs set. It wasn't tried in place of As or as an interstitial, where it may lie lower.", "dopant_density_in_1e14_per_cm2": 1.56, "segregation_energy_eV": {"from the interior of GaAs": {"r2SCAN": 0.0, "HSE06": 0.0}, "from the interior of AlAs": {"r2SCAN": -0.18, "HSE06": -0.15}}, "band_offset_shift_eV": {"r2SCAN": -0.01, "HSE06": 0.0}, "lowest_site_at_the_interface": {"relaxed_in": "r2SCAN", "place": "the fourth atomic layer of GaAs", "sort": "in place of Ga", "height_over_the_boundary_A": -4.3, "neighbours": "4 As at 2.18 to 2.19 Å", "replaces_atom": 65}, "partition_energy_eV": {"inside AlAs less inside GaAs": {"r2SCAN": 0.18, "HSE06": 0.15}}, "band_offsets_eV": {"r2SCAN": {"clean": {"valence": -0.5, "conduction": 0.34}, "doped": {"valence": -0.51, "conduction": 0.33}}, "HSE06": {"clean": {"valence": -0.5, "conduction": 0.22}, "doped": {"valence": -0.5, "conduction": 0.22}}}, "at_a_lower_density_in_r2SCAN": {"dopant_density_in_1e14_per_cm2": 0.78, "segregation_energy_eV": {"from the interior of GaAs": 0.0, "from the interior of AlAs": -0.18}, "band_offset_shift_eV": 0.0, "neighbours_at_the_interface": "4 As at 2.17 Å"}, "sites": [{"relaxed_in": "r2SCAN", "place": "the interior of GaAs", "sort": "in place of Ga", "height_over_the_boundary_A": -15.6, "neighbours": "4 As at 2.18 to 2.19 Å", "replaces_atom": 33, "counts_as_the_interface": false, "energy_eV": {"r2SCAN": 0.0, "HSE06": 0.0}}, {"relaxed_in": "r2SCAN", "place": "the eighth atomic layer of GaAs", "sort": "in place of Ga", "height_over_the_boundary_A": -9.9, "neighbours": "4 As at 2.18 Å", "replaces_atom": 49, "counts_as_the_interface": false, "energy_eV": {"r2SCAN": 0.0}}, {"relaxed_in": "r2SCAN", "place": "the fourth atomic layer of GaAs", "sort": "in place of Ga", "height_over_the_boundary_A": -4.3, "neighbours": "4 As at 2.18 to 2.19 Å", "replaces_atom": 65, "counts_as_the_interface": true, "energy_eV": {"r2SCAN": 0.0, "HSE06": 0.0}, "band_offset_shift_eV": {"r2SCAN": -0.01, "HSE06": 0.0}}, {"relaxed_in": "r2SCAN", "place": "the second atomic layer of GaAs", "sort": "in place of Ga", "height_over_the_boundary_A": -1.4, "neighbours": "4 As at 2.18 to 2.19 Å", "replaces_atom": 73, "counts_as_the_interface": true, "energy_eV": {"r2SCAN": 0.05, "HSE06": 0.04}, "band_offset_shift_eV": {"r2SCAN": -0.03, "HSE06": -0.03}}, {"relaxed_in": "r2SCAN", "place": "the first atomic layer of AlAs", "sort": "in place of Al", "height_over_the_boundary_A": 1.4, "neighbours": "4 As at 2.18 to 2.19 Å", "replaces_atom": 81, "counts_as_the_interface": true, "energy_eV": {"r2SCAN": 0.09}, "band_offset_shift_eV": {"r2SCAN": -0.04}}, {"relaxed_in": "r2SCAN", "place": "the interior of AlAs", "sort": "in place of Al", "height_over_the_boundary_A": 12.8, "neighbours": "4 As at 2.19 Å", "replaces_atom": 113, "counts_as_the_interface": false, "energy_eV": {"r2SCAN": 0.18, "HSE06": 0.15}}], "change_in_an_electrons_potential_energy": {"about": "In r²SCAN, with the dopant on that lowest site: the median over the other atoms in slices of 4 Å, against the deep atoms of GaAs.", "height_over_the_boundary_A": [-25, -22, -18, -14, -10, -6, -2, 1, 6, 10, 14, 18, 22, 26, 28], "eV": [0.0, 0.0, 0.0, 0.0, 0.01, 0.01, 0.0, 0.01, -0.01, -0.01, -0.01, -0.01, -0.01, -0.01, 0.0]}, "structures": {"about": "Cartesian positions in Å, both relaxed in r²SCAN. The doped one has the lowest site at the interface, and began from PET-MAD's relaxed structure. Atoms count from 1.", "cell": [[8.0147, 0.0, 0.0], [0.0, 8.0147, 0.0], [0.0, 0.0, 56.7718]], "boundary_z": 27.62, "clean": ["Ga -0.001 -0.002 0.704", "Ga -0.001 4.006 0.704", "Ga 4.006 -0.002 0.704", "Ga 4.007 4.006 0.704", "As 2.003 -0.002 2.121", "As 2.003 4.005 2.121", "As 6.010 -0.002 2.120", "As 6.010 4.005 2.121", "Ga 2.002 2.001 3.537", "Ga 2.002 6.009 3.536", "Ga 6.009 2.002 3.537", "Ga 6.010 6.009 3.536", "As -0.002 2.002 4.952", "As -0.002 6.009 4.953", "As 4.005 2.003 4.953", "As 4.006 6.010 4.952", "Ga -0.002 -0.002 6.369", "Ga -0.003 4.005 6.369", "Ga 4.004 -0.001 6.369", "Ga 4.004 4.007 6.369", "As 2.001 0.000 7.786", "As 2.001 4.007 7.786", "As 6.008 0.000 7.785", "As 6.008 4.008 7.785", "Ga 1.999 2.004 9.203", "Ga 2.000 6.011 9.202", "Ga 6.006 2.004 9.202", "Ga 6.007 6.011 9.202", "As -0.005 2.006 10.618", "As -0.004 6.013 10.618", "As 4.003 2.006 10.619", "As 4.004 6.014 10.618", "Ga -0.006 0.002 12.034", "Ga -0.006 4.010 12.035", "Ga 4.001 0.003 12.035", "Ga 4.001 4.011 12.035", "As 1.997 0.006 13.452", "As 1.998 4.013 13.452", "As 6.005 0.006 13.451", "As 6.005 4.013 13.451", "Ga 1.996 2.009 14.869", "Ga 1.997 6.017 14.868", "Ga 6.003 2.010 14.867", "Ga 6.005 6.017 14.868", "As -0.009 2.012 16.284", "As -0.007 6.018 16.284", "As 4.000 2.010 16.284", "As 4.001 6.019 16.284", "Ga -0.007 0.007 17.700", "Ga -0.007 4.015 17.701", "Ga 4.000 0.007 17.702", "Ga 4.000 4.014 17.700", "As 1.996 0.008 19.118", "As 1.997 4.015 19.118", "As 6.005 0.008 19.117", "As 6.003 4.016 19.117", "Ga 1.999 2.011 20.534", "Ga 1.999 6.019 20.534", "Ga 6.005 2.012 20.533", "Ga 6.006 6.020 20.534", "As -0.005 2.010 21.950", "As -0.005 6.018 21.950", "As 4.003 2.010 21.950", "As 4.003 6.017 21.951", "Ga -0.002 0.006 23.367", "Ga -0.002 4.014 23.366", "Ga 4.005 0.006 23.367", "Ga 4.005 4.013 23.367", "As 2.002 0.004 24.782", "As 2.001 4.011 24.782", "As 6.009 0.003 24.782", "As 6.009 4.012 24.782", "Ga 2.006 2.007 26.199", "Ga 2.006 6.014 26.198", "Ga 6.014 2.007 26.198", "Ga 6.013 6.014 26.199", "As 0.002 2.005 27.621", "As 0.003 6.012 27.620", "As 4.010 2.005 27.621", "As 4.009 6.013 27.621", "Al 0.005 0.001 29.037", "Al 0.005 4.009 29.037", "Al 4.012 0.001 29.038", "Al 4.012 4.008 29.037", "As 2.008 -0.002 30.459", "As 2.008 4.005 30.459", "As 6.016 -0.002 30.459", "As 6.016 4.006 30.459", "Al 2.010 2.001 31.881", "Al 2.010 6.008 31.881", "Al 6.017 2.002 31.881", "Al 6.017 6.009 31.881", "As 0.006 2.000 33.304", "As 0.006 6.007 33.303", "As 4.014 1.999 33.304", "As 4.014 6.007 33.304", "Al 0.007 -0.004 34.725", "Al 0.006 4.004 34.726", "Al 4.014 -0.004 34.726", "Al 4.013 4.003 34.726", "As 2.010 -0.005 36.148", "As 2.010 4.002 36.148", "As 6.018 -0.005 36.148", "As 6.017 4.002 36.148", "Al 2.009 1.999 37.570", "Al 2.009 6.006 37.570", "Al 6.017 1.998 37.570", "Al 6.016 6.006 37.570", "As 0.005 1.999 38.992", "As 0.005 6.006 38.992", "As 4.013 1.999 38.992", "As 4.012 6.006 38.992", "Al 0.003 -0.005 40.415", "Al 0.003 4.003 40.414", "Al 4.011 -0.005 40.414", "Al 4.011 4.002 40.414", "As 2.007 -0.004 41.837", "As 2.007 4.003 41.836", "As 6.014 -0.004 41.837", "As 6.014 4.003 41.836", "Al 2.005 1.999 43.259", "Al 2.005 6.006 43.259", "Al 6.012 2.000 43.259", "Al 6.012 6.007 43.259", "As 0.001 2.001 44.681", "As 0.001 6.008 44.681", "As 4.009 2.000 44.681", "As 4.009 6.008 44.681", "Al -0.001 -0.003 46.103", "Al -0.001 4.005 46.103", "Al 4.007 -0.003 46.103", "Al 4.007 4.004 46.103", "As 2.002 -0.001 47.525", "As 2.003 4.005 47.525", "As 6.011 -0.002 47.526", "As 6.010 4.006 47.525", "Al 2.002 2.002 48.948", "Al 2.002 6.009 48.947", "Al 6.009 2.002 48.948", "Al 6.010 6.010 48.948", "As -0.002 2.003 50.370", "As -0.001 6.010 50.370", "As 4.006 2.003 50.370", "As 4.006 6.010 50.370", "Al -0.001 -0.001 51.793", "Al -0.001 4.007 51.792", "Al 4.006 -0.001 51.792", "Al 4.006 4.007 51.792", "As 2.002 -0.001 53.215", "As 2.002 4.007 53.215", "As 6.009 -0.001 53.215", "As 6.010 4.006 53.215", "Al 2.002 2.003 54.637", "Al 2.002 6.010 54.637", "Al 6.010 2.003 54.637", "Al 6.010 6.010 54.637", "As -0.002 2.002 56.054", "As -0.001 6.009 56.054", "As 4.006 2.002 56.054", "As 4.006 6.010 56.054"], "doped": ["Ga -0.006 -0.001 0.685", "Ga -0.006 4.006 0.684", "Ga 4.002 -0.002 0.684", "Ga 4.002 4.006 0.684", "As 1.998 -0.001 2.106", "As 1.998 4.006 2.105", "As 6.005 -0.001 2.106", "As 6.005 4.006 2.105", "Ga 1.998 2.003 3.527", "Ga 1.998 6.009 3.527", "Ga 6.005 2.003 3.527", "Ga 6.005 6.009 3.527", "As -0.006 2.003 4.948", "As -0.006 6.009 4.948", "As 4.002 2.003 4.950", "As 4.002 6.009 4.950", "Ga -0.005 -0.001 6.369", "Ga -0.006 4.006 6.371", "Ga 4.002 -0.001 6.370", "Ga 4.002 4.006 6.374", "As 1.997 -0.001 7.791", "As 1.997 4.006 7.795", "As 6.006 -0.001 7.791", "As 6.007 4.006 7.796", "Ga 1.997 2.000 9.215", "Ga 1.997 6.012 9.215", "Ga 6.007 2.000 9.215", "Ga 6.007 6.012 9.215", "As -0.005 1.998 10.641", "As -0.005 6.014 10.641", "As 4.002 2.000 10.634", "As 4.002 6.012 10.634", "Ga -0.005 -0.002 12.074", "Ga -0.005 4.006 12.055", "Ga 4.002 -0.001 12.060", "Ga 4.002 4.006 12.049", "As 2.006 -0.002 13.493", "As 2.001 4.005 13.471", "As 5.998 -0.002 13.492", "As 6.003 4.006 13.471", "Ga 2.006 2.013 14.904", "Ga 2.006 5.998 14.904", "Ga 5.998 2.013 14.904", "Ga 5.998 5.999 14.904", "As -0.005 2.010 16.310", "As -0.005 5.999 16.310", "As 4.002 2.026 16.343", "As 4.002 5.982 16.343", "Ga -0.004 -0.003 17.710", "Ga -0.005 4.005 17.740", "Ga 4.002 -0.003 17.717", "Ga 4.004 4.004 17.826", "As 1.995 -0.002 19.122", "As 1.951 4.005 19.220", "As 6.010 -0.003 19.121", "As 6.055 4.004 19.221", "Ga 1.954 1.954 20.593", "Ga 1.955 6.057 20.592", "Ga 6.049 1.951 20.593", "Ga 6.049 6.058 20.593", "As -0.005 1.797 22.099", "As -0.005 6.210 22.098", "As 4.001 1.998 21.932", "As 4.002 6.009 21.932", "B -0.004 -0.004 23.335", "Ga -0.005 4.004 23.347", "Ga 4.002 -0.004 23.322", "Ga 4.004 4.004 23.333", "As 1.797 -0.004 24.572", "As 1.997 4.003 24.733", "As 6.207 -0.004 24.570", "As 6.008 4.003 24.734", "Ga 1.949 1.958 26.075", "Ga 1.949 6.049 26.075", "Ga 6.053 1.957 26.076", "Ga 6.053 6.050 26.073", "As -0.006 1.997 27.551", "As -0.007 6.011 27.550", "As 4.001 1.956 27.453", "As 4.001 6.053 27.452", "Al -0.006 -0.003 28.962", "Al -0.007 4.004 28.954", "Al 4.000 -0.003 28.928", "Al 4.001 4.004 28.850", "As 2.007 -0.003 30.366", "As 2.023 4.005 30.334", "As 5.995 -0.002 30.366", "As 5.978 4.005 30.334", "Al 2.007 2.008 31.777", "Al 2.007 6.001 31.777", "Al 5.994 2.008 31.777", "Al 5.994 6.001 31.777", "As -0.007 2.008 33.194", "As -0.007 6.002 33.194", "As 4.000 2.004 33.214", "As 4.000 6.006 33.214", "Al -0.007 -0.002 34.618", "Al -0.007 4.005 34.630", "Al 4.000 -0.002 34.635", "Al 4.000 4.005 34.641", "As 1.992 -0.002 36.054", "As 1.994 4.005 36.061", "As 6.008 -0.002 36.054", "As 6.007 4.005 36.061", "Al 1.995 2.000 37.484", "Al 1.994 6.010 37.484", "Al 6.006 2.000 37.484", "Al 6.006 6.010 37.484", "As -0.007 2.001 38.913", "As -0.007 6.010 38.913", "As 4.000 2.000 38.909", "As 4.000 6.010 38.909", "Al -0.007 -0.002 40.340", "Al -0.007 4.005 40.339", "Al 4.000 -0.002 40.338", "Al 4.000 4.005 40.336", "As 1.997 -0.002 41.765", "As 1.998 4.005 41.764", "As 6.004 -0.002 41.765", "As 6.003 4.005 41.764", "Al 1.997 2.002 43.192", "Al 1.997 6.009 43.192", "Al 6.004 2.002 43.192", "Al 6.004 6.009 43.192", "As -0.007 2.002 44.618", "As -0.007 6.009 44.618", "As 4.001 2.002 44.619", "As 4.001 6.009 44.619", "Al -0.006 -0.002 46.045", "Al -0.006 4.005 46.045", "Al 4.001 -0.002 46.045", "Al 4.001 4.005 46.046", "As 1.997 -0.002 47.472", "As 1.997 4.005 47.472", "As 6.005 -0.002 47.472", "As 6.005 4.005 47.472", "Al 1.997 2.002 48.899", "Al 1.997 6.009 48.899", "Al 6.005 2.002 48.899", "Al 6.005 6.009 48.899", "As -0.006 2.002 50.326", "As -0.006 6.009 50.326", "As 4.001 2.002 50.326", "As 4.001 6.009 50.326", "Al -0.006 -0.002 51.753", "Al -0.006 4.005 51.753", "Al 4.001 -0.002 51.753", "Al 4.001 4.005 51.753", "As 1.998 -0.002 53.180", "As 1.998 4.006 53.180", "As 6.005 -0.002 53.180", "As 6.005 4.006 53.180", "Al 1.998 2.002 54.607", "Al 1.998 6.009 54.607", "Al 6.005 2.002 54.607", "Al 6.005 6.009 54.607", "As -0.006 2.002 56.029", "As -0.006 6.010 56.029", "As 4.001 2.002 56.029", "As 4.001 6.010 56.028"]}, "run_times": ["r²SCAN relaxation in our DFT code, 7 runs (160 atoms): 205 to 434 s each on 16 vCPUs (AMD EPYC).", "search of the dopant's sites with the learned potential PET-MAD (160 atoms): 263 s on 16 vCPUs (AMD EPYC).", "r²SCAN single point in our DFT code, 18 runs (2 to 160 atoms): 5 to 450 s each on 16 vCPUs (AMD EPYC).", "r²SCAN single point in our DFT code (160 atoms): 236 s on 60 vCPUs (Intel Xeon).", "HSE06 single point in our DFT code (160 atoms): 223 s on 60 vCPUs (Intel Xeon).", "HSE06 single point in our DFT code, 9 runs (160 atoms): 104 to 180 s each on 32 vCPUs (AMD EPYC).", "HSE06 single point in our DFT code, 2 runs (2 atoms): 8 to 9 s each on 16 vCPUs (AMD EPYC).", "r²SCAN relaxation in our DFT code, 4 runs (320 atoms): 137 to 327 s each on 32 vCPUs (AMD EPYC).", "r²SCAN single point in our DFT code, 4 runs (320 atoms): 230 to 381 s each on 32 vCPUs (AMD EPYC).", "r²SCAN band edges of a bulk crystal in our DFT code, 4 runs (2 atoms): 2 to 7 s each on 16 vCPUs (AMD EPYC).", "HSE06 band edges of a bulk crystal in our DFT code, 2 runs (2 atoms): 8 to 9 s each on 16 vCPUs (AMD EPYC)."]}